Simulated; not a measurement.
{"formula": "Y5SiSe5", "space_group": "C2/m", "property": "relaxed structure and formation energy", "method": {"name": "r²SCAN+rVV10", "program": "dft", "known_error": "On compounds with a large volume per atom in our tests, it missed measured formation enthalpies by 0.06 eV per atom and volumes by 1.7% on average. Its competing phases and elements may have used one too. Put on one zero, their energies agreed within 0.13 meV per atom in nine of ten, but about one magnetic run in fifty ended in another state."}, "notes": ["A learned potential took the relaxation's first steps, and DFT finished it. No distortion of lower symmetry was looked for, except any that an order of spins or orbitals brings, so the crystal may be unstable against one.", "The hull is built from a list of measured and predicted phases of these elements, in the same method. Most of those were relaxed by a learned potential and then loosely by DFT, which in a few left the potential's cell as it was.", "In our tests the cohesive energies of 22 transition metals missed by 0.4 eV per atom on average, and a compound carries its elements' errors in proportion.", "The states at the Fermi level are averaged over about 0.1 eV.", "A label such as Y1 counts that element's sites, in the structure's order.", "The formation energy is relative to hcp Y (ferromagnetic in r²SCAN+rVV10, unlike the real metal; the moments lower that metal by about 40 meV per Y atom), diamond Si and trigonal Se.", "Our list of phases has no other structure of this formula, so none was compared."], "values": {"formation_energy_eV_per_atom": -1.983, "energy_above_hull_meV_per_atom": 0, "cohesive_energy_eV_per_atom": 5.62, "band_gap_eV": 0.0, "states_at_fermi_level_per_eV_per_atom": 0.2, "unenhanced_sommerfeld_coefficient_mJ_per_K2_per_mol_of_atoms": 0.46, "density_g_per_cm3": 5.04, "volume_Å3_per_atom": 25.97, "magnetic_order": "none", "dimensions_of_bonding": 3, "is_polar": false, "nearest_neighbours_Å": {"Y–Se": 2.81, "Y–Si": 2.81}, "neighbours": {"Y1": "2 Si at 2.87 Å and 4 Se (2 at 2.90 and 2 at 2.91 Å)", "Y2 and Y3": "1 Si at 2.81 to 2.83 Å and 5 Se at 2.81 to 2.92 Å", "Si": "6 Y (2 at 2.81, 2 at 2.83 and 2 at 2.87 Å) [octahedron]", "Se1": "4 Y (2 at 2.81 and 2 at 2.85 Å)", "Se2 and Se3": "5 Y at 2.87 to 2.92 Å"}, "shortest_distances_of_other_pairs_Å": {"Y–Y": 3.93}, "lowest_mixture_of_other_formulas": [{"formula": "Y3SiSe2", "space_group": "Immm", "share_of_atoms": 0.545, "formation_energy_eV_per_atom": -1.775, "structure_is_by_analogy": true}, {"formula": "Y2Se3", "space_group": "Fddd", "share_of_atoms": 0.455, "formation_energy_eV_per_atom": -2.192, "structure_is_from": "the Materials Project"}], "energy_above_that_mixture_meV_per_atom": -19}, "structure": {"cell": {"a": 12.918, "b": 5.738, "c": 8.125, "beta": 108.43}, "sites": [["Y", "2a", 0, 0, 0], ["Y", "4i", 0.338, 0, 0.6701], ["Y", "4i", 0.3412, 0, 0.1703], ["Si", "2b", 0, 0.5, 0], ["Se", "2d", 0, 0.5, 0.5], ["Se", "4i", 0.1706, 0, 0.3345], ["Se", "4i", 0.1697, 0, 0.8357]], "relaxed_in": "r²SCAN+rVV10", "before_relaxation": {"source": "a calculated one from the Alexandria database", "space_group": "C2/m", "cell": {"a": 12.996, "b": 5.775, "c": 8.171, "beta": 108.36}, "sites": [["Y", "2a", 0, 0, 0], ["Y", "4i", 0.3387, 0, 0.6708], ["Y", "4i", 0.3412, 0, 0.17], ["Si", "2b", 0, 0.5, 0], ["Se", "2d", 0, 0.5, 0.5], ["Se", "4i", 0.1704, 0, 0.3346], ["Se", "4i", 0.1696, 0, 0.8357]]}}, "notes_on_the_results": {"notes": ["Through its 4 Se, Y1 shares edges with 2 Y, and corners with 12 Y (Y–Se–Y 88 to 180°). Through its 5 Se, Y2 shares edges with 5 Y, and corners with 9 Y (Y–Se–Y 88 to 180°). Through its 5 Se, Y3 shares edges with 6 Y, and corners with 7 Y (Y–Se–Y 88 to 180°). That count leaves out Si.", "The relaxed crystal is itself among the listed phases, one from Alexandria.", "No lower state came from starting with parallel spins."]}, "run_times": {"relaxation_and_ground_state": ["The learned potential PET-MAD, first guess at the structure, which DFT may not use (11 atoms): 11 s on 4 vCPUs (Intel Xeon).", "r²SCAN+rVV10 single point, 2 runs (11 atoms): 17 s (36 k-points, spin-polarised) and 17 s (120 k-points, light settings) on 4 vCPUs (AMD EPYC).", "r²SCAN+rVV10 single point, 3 runs (11 atoms): from 12 s to 14 s (both of those: 120 k-points, spin-polarised, light settings) on 16 vCPUs (AMD EPYC), summing to 38 s.", "r²SCAN+rVV10 relaxation (11 atoms, 135 k-points, 5 steps): 15 s on 16 vCPUs (AMD EPYC).", "r²SCAN+rVV10 single point with band energies (11 atoms, 200 k-points, bands at 236 k-points): 18 s on 16 vCPUs (AMD EPYC).", "Together these used 22 vCPU-minutes."]}}